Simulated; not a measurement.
{"formula": "Sc5Mg2RuIr2", "space_group": "P4/mbm", "property": "Bader charges", "method": {"name": "r²SCAN, with Bader's analysis of the density", "program": "our DFT code", "known_error": "In our tests on over 100 crystals, our DFT code's and VASP's mean charges of an element differed by 0.01 e in the median, and by about 0.3 e at most, in perchlorates, where our DFT code's match a calculation with all the electrons."}, "notes": ["Sites are numbered by element in the order of the structure's list, and are given only where an element's atoms differ by 0.05 e or more.", "A Bader charge is not an oxidation state: in a salt it's usually smaller, and in an alloy it also counts how the atoms share the space.", "Our own script averages the atoms' charges, and gives any maximum of the density on a bond between two like atoms of a non-metal or metalloid to those atoms.", "Electrons between the atoms, as in an electride, count as an atom's unless the density has a maximum there.", "The values leave out spin–orbit coupling."], "structure": {"cell": {"a": 11.133, "c": 3.255}, "sites": [["Sc", "2c", 0, 0.5, 0.5], ["Sc", "8j", 0.0587, 0.1922, 0.5], ["Mg", "4g", 0.1818, 0.6818, 0], ["Ru", "2a", 0, 0, 0], ["Ir", "4g", 0.3656, 0.8656, 0]], "relaxed_in": "r²SCAN", "starting_structure": "a calculated one from the Alexandria database"}, "values": {"mean_charges_e": {"Sc": 1.41, "Mg": 0.63, "Ru": -2.7, "Ir": -2.8}, "charges_of_unlike_sites_e": {"Sc1": 1.47, "Sc2": 1.39}, "mean_basin_volumes_Å3": {"Sc": 12.5, "Mg": 16.5, "Ru": 34.3, "Ir": 36.0}}, "ground_state": {"method": "r²SCAN", "program": "our DFT code", "energy_above_hull_meV_per_atom": 116, "magnetic_order": "none"}, "run_times": {"this_property": ["Our DFT code, r²SCAN single point with Bader charges (20 atoms, 256 k-points): 27 s on 16 vCPUs (Intel Xeon)."]}}